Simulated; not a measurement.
{"formula": "YCoRh2Ga4", "space_group": "R-3m", "property": "magnetic ground state among collinear orders", "method": {"name": "r²SCAN", "program": "dft", "known_error": "On metals of V to Ni other than oxides and halides in our tests, it told rightly whether a magnet has a net moment or is an antiferromagnet in 82 of 96, made strong magnets' net moments 14% too large on average, and gave moments to 13 of 22 that have no magnetic order. Its competing phases and elements may have used any of our builds. Put on one zero, their energies agreed within 0.13 meV per atom in nine of ten, but about one magnetic run in fifty ended in another state."}, "notes": ["The moments are spins alone, and a site's is that within a sphere whose radius is about 0.4 of its atom's shortest bond.", "r²SCAN puts the magnetic metals Cr, Fe and Co too low in energy beside many of their compounds, so one that has been made can seem unstable, most of all where that element is among its competing phases.", "Plain r²SCAN's moments in the antiferromagnetic metals that we tested were about right where the measured ones are large, but 1 to 2 μB too high where those are about 2 μB or less. Plain r²SCAN also gives moments, small or large, to many metals that have no magnetic order."], "caution": "Some of these results are doubtful; see the notes after them.", "values": {"magnetic_order": "antiferromagnetic", "kind_of_order_is_decided_in_this_method": true, "net_moment_μB_per_formula_unit": 0.0, "site_moments_μB": {"Y": [0.04, -0.04], "Co": [1.03, -1.03]}, "list_of_orders": [{"order": "the ground state's order (spins opposed in 2/3 of the Co–Co pairs at 4.14 Å and 2/3 at 8.83 Å)", "energy_meV_per_magnetic_atom": -30}, {"order": "spins opposed in 2/3 of the Co–Co pairs at 4.14 Å and half at 8.83 Å", "energy_meV_per_magnetic_atom": -28}, {"order": "spins opposed in 2/3 of the Co–Co pairs at 4.14 Å and 1/3 at 8.83 Å", "energy_meV_per_magnetic_atom": -23}, {"order": "spins opposed in none of the Co–Co pairs at 4.14 Å and all at 8.83 Å (0.6 μB on Co)", "energy_meV_per_magnetic_atom": -3.5}, {"order": "parallel spins (0.4 μB on Co)", "energy_meV_per_magnetic_atom": 0}]}, "structure": {"cell": {"a": 4.149, "c": 25.545}, "sites": [["Y", "3a", 0, 0, 0], ["Co", "3b", 0, 0, 0.5], ["Rh", "6c", 0, 0, 0.2346], ["Ga", "6c", 0, 0, 0.1341], ["Ga", "6c", 0, 0, 0.4024]], "relaxed_in": "r²SCAN", "starting_structure": "a calculated one from the Alexandria database"}, "ground_state": {"method": "r²SCAN", "program": "dft", "energy_above_hull_meV_per_atom": 83}, "notes_on_the_results": {"notes": ["By their coarse meshes of k-points, the list's energies can be several meV off.", "Spins are opposed in 2/3 of the Co–Co pairs at 4.15 Å. The spins form alternating (012) layers, 3.5 Å apart.", "This is the lowest state found from seven collinear starts. The list's distances and energies, per Co, are from rougher runs with fewer k-points, on the structure relaxed from parallel spins. With the two compared states relaxed and with the full k-points, this state lies 34 meV per Co below parallel spins. The list leaves out the state without moments, which lies at +2.0.", "By our own fit to the orders' energies, the couplings compete. So a non-collinear order, which this search leaves out, may be lower."]}}